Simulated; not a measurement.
{"formula": "SnBiAs", "space_group": "C2/m", "property": "one free layer's structure and bands, and the energy to peel it off the crystal", "method": {"name": "r²SCAN+rVV10", "program": "dft", "known_error": "In our tests its exfoliation energies lay within the wide scatter of measurements for three crystals and 35% under the one measurement for a fourth, and of gapless layers only graphene has been compared, whose work function it put 0.3 eV too low."}, "notes": ["The layer's values leave out spin–orbit coupling.", "The layer was relaxed with about 14 Å of vacuum between its images, keeping its symmetry, and wasn't tested for distortions or unstable vibrations. Its cell is converged to about 0.3% by its stress, with any steps made between relaxations in fixed cells.", "The space group and the ground state are the bulk crystal's, as are the sizes of the errors in the later notes, though their warnings about the method hold for the layer too."], "caution": "Some of these results are doubtful; see the notes after them.", "values": {"exfoliation_energy_meV_per_Å2": 63.1, "exfoliation_energy_meV_per_atom": 149, "layer_band_gap_eV": 0.0, "layer_states_at_fermi_level_per_eV_per_atom": 0.45, "layer_work_function_eV": 4.75, "layer_magnetic_order": "none", "layer_thickness_between_outermost_nuclei_Å": 9.67, "layer_strain_when_freed_percent": {"least": -1.2, "greatest": 0.6}, "layer_spacing_in_the_crystal_Å": 12.18, "shortest_contact_between_layers_Å": 3.33}, "structure": {"free_layer": {"layer_group_in_its_standard_setting": "c2/m11", "cell": {"a": 3.974, "b": 4.055, "gamma": 119.34}, "columns": ["element", "x", "y", "height_Å"], "atoms": [["Sn", 0.6879, 0.3758, -4.836], ["Sn", 0.3121, 0.6242, 4.836], ["Bi", 0.8388, 0.6777, -1.036], ["Bi", 0.1611, 0.3223, 1.036], ["As", 0.3616, 0.7232, -3.457], ["As", 0.6384, 0.2768, 3.457]], "relaxed_in": "r²SCAN+rVV10"}, "bulk_crystal": {"cell": {"a": 7.031, "b": 4.023, "c": 12.209, "beta": 85.85}, "sites": [["Sn", "4i", 0.1817, 0, 0.4014], ["Bi", "4i", 0.1522, 0, 0.0813], ["As", "4i", 0.5271, 0, 0.2905]], "relaxed_in": "r²SCAN+rVV10", "starting_structure": "a calculated one from the Alexandria database"}}, "ground_state": {"method": "r²SCAN+rVV10", "program": "dft", "energy_above_hull_meV_per_atom": 95, "magnetic_order": "none"}, "notes_on_the_results": {"notes": ["The layer changes its shape when it's freed, with atoms moving by up to 0.6 Å.", "The shortest contact between the crystal's layers is Sn–Sn, which may be partly a chemical bond, unlike those in the van der Waals crystals of our tests."]}, "run_times": {"this_property": ["r²SCAN+rVV10 single point, 9 runs (6 atoms): from 9 s (196 k-points, cell with vacuum) to 30 s (1,176 k-points) on 16 vCPUs (AMD EPYC), summing to 2.9 min.", "r²SCAN+rVV10 relaxation in a fixed cell, 4 runs (6 atoms, 196 k-points, cell with vacuum): from 15 s (4 steps) to 22 s (7 steps) on 16 vCPUs (AMD EPYC), summing to 73 s.", "r²SCAN+rVV10 single point with band energies (6 atoms, 196 k-points, bands at 214 k-points, cell with vacuum): 15 s on 16 vCPUs (AMD EPYC).", "Together these used 69 vCPU-minutes."]}}